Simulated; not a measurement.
{"material": "amorphous Ge₂₀As₇Te₄₄Se₂₉", "family": "selector and phase-change alloys", "design": {"base": "Te", "second": "Ge", "second_percent": 20, "third": "Se", "third_percent": 29, "fourth": "As", "fourth_percent": 7}, "nominal_atomic_percent": {"As": 7.0, "Ge": 20.0, "Se": 29.0, "Te": 44.0}, "method": "One cell of this glass, which learned potentials quenched from the melt and DFT then relaxed. One cell's values scatter about the glass's. The melts were cooled under a load, which was chosen to bring six trial glasses near their measured densities. So fast a quench leaves more disorder than a real glass has, and the composition may really crystallise or unmix. VASP then calculated the cells in r²SCAN+rVV10 at one k-point, without spin. A cell counts as relaxed if no force is over 0.15 eV/Å. A learned potential proposes how the ions follow a strain or a field, and directions in which it slides are pinned. That can leave one cell's modulus a fifth too high. The moduli are Voigt's averages, an upper bound. Neighbours are counted within 0.4 Å of the sum of their covalent radii but not across four-membered rings, and their means are over the atoms. The mean bond length averages each kind of bond's median. The formation energy is from the elements' crystals and molecules, whose runs had their own cutoff and k-meshes, with no correction. The electrons' responses are plain r²SCAN's. The spectrum is of independent electrons on a finer mesh, with the empty bands raised by HSE06's shift. Tauc's line is fitted where α is 100,000 to 400,000 per cm. The index is at 1550 nm, from that spectrum alone. The index leaves out the defects' absorption, below the Tauc gap or under 0.25 eV in r²SCAN. A nearly gapless cell's index can be a fifth from the others'.", "check_against_measurements": {"summary": "Against measurements on chalcogenide films and glasses, this method's mean error, and its root-mean-square error in a change, were: density 3% low and 4% (32 cases, and 1 with no value); Young's modulus 14% low and 20% (32 cases); index 7% high and 11% (18 cases); dielectric constant κ 4% high and 24% (8 cases, and 2 with no value); Tauc gap 22% low and 29% (27 cases). Over amorphous materials of all sorts, they were 1% high and 2% for 50 bond lengths, and 1% high and 13% for 53 coordination numbers. Between like materials the Tauc gap did no better than predicting no change. There were too few cases to judge dielectric constant κ. No formation energy or thermal conductivity was compared.", "properties": {"density": {"bar": "met", "least_change_taken_as_resolved": "10%"}, "Young's modulus": {"bar": "missed, with an error in a change of 20%, against a bar of 13% and 44% for predicting no change", "least_change_taken_as_resolved": "22%"}, "refractive index": {"bar": "missed, with an error in a change of 11%, against a bar of 3.5% and 22% for predicting no change", "least_change_taken_as_resolved": "13%"}, "mean bond length": {"bar": "missed, with an error in a change of 2.7% among films, against a bar of 2% and 22% for predicting no change", "least_change_taken_as_resolved": "4%"}, "mean coordination number": {"bar": "missed, with an error in a change of 13% (15% among films), against a bar of 10% and 69% for predicting no change", "least_change_taken_as_resolved": "17%"}}, "failed": {"Tauc gap, between like materials": "an error in a change of 29%, against a bar of 9% and 24% for predicting no change"}}, "atoms_in_the_cell": {"As": 6, "Ge": 20, "Se": 29, "Te": 44}, "density_g_per_cm3": 4.861, "youngs_modulus_gpa": 16.67, "mean_coordination": 2.525, "mean_bond_length_angstrom": 2.561, "formation_energy_ev_per_atom": -0.034, "static_dielectric_constant": 16.68, "refractive_index": 3.259, "tauc_gap_ev": 1.03, "bulk_modulus_gpa": 12.4, "shear_modulus_gpa": 6.533, "electronic_dielectric_constant": 10.006, "hse06_gap_between_levels_at_gamma_ev": 0.982, "failures": [], "structure_from_the_learned_potential": {"cubic_cell_side_angstrom": 14.878, "positions_angstrom": {"As": [[11.214, 7.691, 2.935], [8.505, 14.748, 5.358], [2.562, 7.66, 3.288], [1.576, 14.288, 3.083], [10.759, 3.363, 10.845], [7.956, 9.679, 7.968]], "Ge": [[5.91, 6.672, 9.417], [10.35, 12.199, 7.405], [11.484, 4.154, 2.793], [13.563, 11.489, 8.632], [2.081, 0.749, 6.368], [1.594, 5.005, 14.744], [4.648, 13.0, 2.565], [1.374, 11.862, 10.217], [5.201, 8.274, 6.114], [13.246, 0.199, 7.912], [10.202, 1.447, 8.085], [8.538, 5.628, 1.433], [4.428, 13.998, 11.634], [11.919, 0.644, 1.672], [6.068, 0.222, 13.055], [4.305, 9.351, 2.882], [3.1, 0.13, 14.633], [8.454, 2.363, 3.024], [2.768, 6.294, 11.403], [2.458, 13.826, 8.935]], "Se": [[12.721, 5.904, 3.696], [6.877, 1.419, 4.488], [2.819, 13.38, 6.633], [8.981, 6.898, 3.374], [7.006, 12.765, 2.774], [3.868, 12.808, 0.309], [6.265, 8.578, 4.005], [7.024, 3.847, 1.852], [13.649, 13.031, 6.808], [2.266, 14.545, 12.438], [9.316, 3.484, 8.934], [11.624, 10.232, 8.371], [4.479, 0.096, 9.479], [10.595, 4.694, 0.643], [8.143, 0.344, 7.655], [7.425, 1.397, 11.551], [9.491, 0.714, 1.681], [3.872, 0.19, 3.434], [5.621, 10.102, 7.563], [8.263, 11.848, 8.83], [4.891, 1.687, 14.519], [9.897, 3.549, 4.469], [4.763, 9.669, 0.583], [13.142, 2.53, 2.519], [0.455, 0.889, 4.642], [3.56, 11.375, 3.892], [6.172, 6.306, 7.059], [3.94, 7.883, 10.023], [0.758, 10.314, 8.491]], "Te": [[12.759, 12.055, 0.745], [11.993, 1.709, 6.197], [13.289, 6.115, 11.87], [3.302, 3.907, 10.409], [0.956, 3.19, 12.945], [0.492, 7.549, 10.853], [7.255, 6.706, 14.325], [11.567, 0.093, 9.893], [14.793, 11.237, 4.424], [7.283, 13.18, 14.33], [3.539, 6.452, 13.865], [9.396, 5.198, 12.148], [1.412, 4.304, 5.713], [14.203, 9.13, 2.932], [14.295, 6.588, 0.123], [2.632, 8.377, 5.801], [10.493, 9.249, 13.985], [12.579, 0.436, 13.972], [10.089, 7.713, 10.729], [0.995, 0.938, 0.989], [14.243, 7.216, 6.841], [2.483, 3.86, 2.075], [9.253, 10.6, 5.339], [10.3, 10.901, 1.3], [12.915, 4.454, 9.522], [13.035, 13.421, 3.072], [1.165, 5.612, 8.167], [4.99, 11.452, 11.384], [9.877, 11.017, 11.801], [6.869, 12.658, 5.363], [13.081, 3.075, 13.373], [9.712, 13.431, 13.058], [13.892, 12.602, 10.98], [3.656, 2.821, 6.158], [0.77, 1.107, 8.741], [11.404, 8.696, 5.38], [7.433, 8.471, 10.624], [0.615, 9.011, 0.374], [11.779, 6.051, 7.509], [6.018, 4.363, 10.597], [8.915, 2.476, 13.35], [2.533, 10.65, 12.193], [4.335, 5.791, 2.849], [7.302, 9.361, 0.093]]}}, "structure_relaxed_by_dft": {"cubic_cell_side_angstrom": 14.963, "positions_angstrom": {"As": [[11.207, 7.535, 3.18], [8.635, 14.645, 5.27], [2.504, 7.918, 3.111], [1.64, 14.313, 3.264], [10.731, 3.447, 10.611], [7.678, 9.63, 8.135]], "Ge": [[5.698, 6.81, 9.579], [10.398, 12.118, 7.416], [11.543, 4.051, 2.825], [13.763, 11.585, 8.579], [2.217, 0.866, 6.43], [1.403, 5.004, 14.868], [4.761, 13.066, 2.547], [1.459, 12.036, 10.276], [4.979, 8.413, 6.2], [13.451, 0.188, 7.835], [10.356, 1.438, 7.924], [8.465, 5.665, 1.719], [4.623, 14.321, 11.728], [11.906, 0.499, 1.677], [6.307, 0.333, 13.272], [4.417, 9.44, 2.874], [3.242, 0.115, 14.814], [8.447, 2.276, 3.0], [2.661, 6.372, 11.702], [2.594, 13.971, 9.006]], "Se": [[12.723, 5.74, 3.914], [6.962, 1.225, 4.496], [2.969, 13.571, 6.68], [8.934, 6.843, 3.71], [7.123, 12.764, 2.71], [4.013, 12.862, 0.281], [6.219, 8.542, 4.15], [6.957, 3.855, 2.029], [13.86, 13.105, 6.73], [2.475, 14.868, 12.56], [9.366, 3.469, 8.628], [11.848, 10.269, 8.452], [4.547, 0.291, 9.542], [10.559, 4.919, 0.813], [8.388, 0.143, 7.589], [7.775, 1.578, 11.91], [9.47, 0.884, 1.397], [3.955, 0.155, 3.444], [5.346, 10.273, 7.611], [8.305, 11.807, 8.864], [5.076, 1.651, 14.855], [9.934, 3.385, 4.456], [5.02, 9.747, 0.603], [13.178, 2.48, 2.351], [0.645, 1.093, 4.66], [3.652, 11.472, 3.891], [5.857, 6.429, 7.215], [3.785, 8.008, 10.336], [0.9, 10.418, 8.607]], "Te": [[13.39, 12.263, 0.668], [12.193, 1.606, 6.05], [13.278, 6.035, 11.982], [3.188, 3.99, 10.7], [0.685, 3.102, 13.164], [0.394, 7.592, 11.11], [7.333, 6.749, 14.605], [11.758, 0.228, 9.811], [14.864, 11.14, 4.234], [7.4, 13.166, 14.337], [3.43, 6.483, 14.168], [9.426, 5.326, 11.888], [1.462, 4.357, 5.958], [14.101, 8.932, 2.937], [14.168, 6.542, 0.099], [2.429, 8.515, 5.667], [10.829, 9.179, 13.953], [12.615, 0.341, 14.045], [9.883, 7.539, 9.559], [0.984, 0.615, 1.01], [14.399, 7.354, 6.963], [2.208, 3.944, 2.171], [9.314, 10.505, 5.393], [10.967, 10.882, 1.06], [13.002, 4.473, 9.578], [13.0, 13.336, 3.178], [1.147, 5.747, 8.396], [5.023, 11.734, 11.312], [9.928, 10.841, 11.738], [7.005, 12.551, 5.292], [12.837, 3.027, 13.419], [9.835, 13.229, 13.013], [14.027, 12.817, 10.908], [3.771, 2.95, 6.305], [0.847, 1.135, 8.751], [11.576, 8.715, 5.534], [7.378, 8.525, 10.661], [0.102, 9.123, 0.268], [11.811, 6.318, 7.598], [5.903, 4.519, 10.779], [9.1, 3.056, 13.647], [2.617, 10.977, 12.324], [4.087, 5.854, 2.828], [7.579, 9.389, 0.253]]}}, "run_times": ["melt and quench on a learned NEP in LAMMPS, and an anneal on PET-MAD-S 1.6, 6 runs (99 to 101 atoms): 894 to 1,265 s each on 4 vCPUs (AMD EPYC).", "r²SCAN+rVV10 relaxation in VASP, 6 runs (99 to 101 atoms): 772 to 1,892 s each on 16 vCPUs (AMD EPYC, Intel Xeon).", "r²SCAN response to a field in VASP, 4 runs (99 to 101 atoms): 2,836 to 3,183 s each on 16 vCPUs (AMD EPYC).", "r²SCAN+rVV10 force constants in VASP, 4 runs (99 to 101 atoms): 518 to 872 s each on 16 vCPUs (AMD EPYC, Intel Xeon).", "r²SCAN+rVV10 elastic constants in VASP, 6 runs (99 to 101 atoms): 1,034 to 1,313 s each on 16 vCPUs (AMD EPYC, Intel Xeon).", "HSE06 levels in VASP, 4 runs (99 to 101 atoms): 154 to 253 s each on 16 vCPUs (AMD EPYC, Intel Xeon).", "r²SCAN optical spectrum in VASP, 4 runs (99 to 101 atoms): 630 to 1,113 s each on 16 vCPUs (AMD EPYC)."]}